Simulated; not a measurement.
{"material": "amorphous SiO₂", "defect": "Sr in place of Si", "method": "These results are calculated by density functional theory, in the hybrid HSE06 unless a key names another functional. The film is modelled by 6 periodic cells, with no surface, which were chosen from 12 for a low energy, a wide gap and few dangling bonds. First the learned potential PET-MAD-S 1.6 quenched them from the melt at about 80 K/ps, with springs to keep hot anions from pairing. r²SCAN then aged each by keeping whichever of over 100 local disturbances lowered it, and r²SCAN+rVV10 relaxed it to zero stress. Plain r²SCAN then relaxed its atoms once more. Each site is a random Si atom of a cell. The film only relaxes about the defect, and isn't melted or annealed with it, so an impurity that was there during growth may be bonded otherwise. Our plane-wave PAW DFT code relaxed each charge at fixed volume and spin, first in r²SCAN (500 eV) from distorted starts and from the neighbouring charges' structures, and then in HSE06 (450 eV) from the best of those, at the k-point (¼, ¼, ¼), with Γ too for the band edges. Spin–orbit coupling and zero-point motion are left out. Charged cells have Kumagai and Oba's correction, and vertical levels that of Gake et al., both in our own code, with the film's dielectric constants from perturbation theory in r²SCAN, at Γ in one to three of its cells.", "known_error": "In our tests, mostly on vacancies, H and main-group guests in oxides and nitrides, a site's thermodynamic level in HSE06 moved by 0.05 eV in VASP at the same structures (root mean square), by 0.2 in a cell four times as large, and by 0.2 with 60% more starts, which moved a mean of six sites by 0.1. Most hardly moved, and a few by 1 eV or more. Those starts moved HSE06's vertical levels by 0.4 eV, and formation energies in both HSE06 and r²SCAN by 0.2, apart from two sites in Si₃N₄. Where we compared them, HSE06's gaps of such cells lay from about 1.5 eV under measured ones (SiO₂ and AlN) to about 1 over (Nb₂O₅), so whether a level near an edge is in a real film's gap isn't settled.", "check_against_measurements": "In HSE06, eleven vertical levels in amorphous oxides were 0.9 eV from measured absorption, photoemission and detrapping energies (root mean square), which misses our bar of 0.6, though an absorption also has the attraction that these leave out. The error in a change was 1.2 eV, against 2.1 for predicting none. HSE06's thermodynamic levels in two silicate glasses failed against redox potentials in melts: under 80% of pairs were in order, and changes were worse than predicting none. A melt compensates each charge and these cells don't, and the errors follow the defect's charge, by about 1 eV for each unit.", "warnings": ["Some of these results are doubtful; see the notes after them."], "definitions": "A level is the Fermi level at which two relaxed charges are equal in energy, whatever barrier lies between them. A vertical level keeps the atoms of its first charge, and has no attraction between electron and hole. Each method's edges are its own highest filled and lowest empty levels of the same cell with nothing added. They can be tail states, and they and the film's own traps can lie on the miscoordinated atoms that a fast quench leaves. U is the level at which a charge gains an electron less that at which it loses one. It is given only at sites where every carrier is on or beside the defect, and the spin on the Sr changes in both steps with no bond between anions made or broken, so its mean needn't be the difference of the mean levels. A carrier counts as spread if under about half of it lies in a sphere of 15 atoms' volume. So small a cell can't hold a shallow, hydrogen-like state. A state with no unpaired electron is spin-restricted. Each method has its own state of each charge, which is the lowest that it found, except that one with a spread carrier has to be 0.7 eV lower to count, and one with a carrier trapped elsewhere 0.5 eV. Charges that weren't tried can be lower, as the film itself can trap further carriers. A bond is any contact within 0.45 Å of the covalent radii's sum that no third atom bridges at over 80°. Formation energies have the Fermi level at the method's own valence edge, and exchange atoms with fcc Sr and Si. They leave out what the glass itself gained, where undoing the defect shows a gain. If the Sr held all the change, its formal valence would be the charge plus 4. An atom's spin or share is that in its Voronoi cell.", "charges_tried": ["0", "−1", "−2"], "site": "6 of 6", "place_angstrom": [1.14, 10.05, 10.3], "bonds_of_the_Si_that_was_there_in_r2scan": "O at 1.61, O at 1.61, O at 1.62, O at 1.62 Å", "the_host_cells_atoms_by_number_of_bonds_in_r2scan": {"O": {"2": 72}, "Si": {"4": 36}}, "structure_before_relaxing_made_from_the_r2scan_host": {"lattice_angstrom": [[11.895, -0.315, -0.535], [-0.315, 11.763, -0.245], [-0.535, -0.245, 11.568]], "positions_angstrom": {"O1": [7.01, 2.31, 7.44], "O2": [3.79, 7.68, 5.48], "O3": [6.27, 6.72, 5.61], "O4": [5.13, 6.77, 0.76], "O5": [3.93, 9.84, 2.13], "O6": [6.2, 2.15, 0.77], "O7": [4.77, 0.91, 2.58], "O8": [8.99, 0.63, 6.83], "O9": [10.83, 5.07, 5.82], "O10": [11.4, 1.51, 8.77], "O11": [4.18, 3.23, 3.4], "O12": [0.66, 2.2, 5.0], "O13": [10.05, 10.08, 6.47], "O14": [0.04, 6.63, 8.41], "O15": [2.13, 10.5, 0.28], "O16": [8.41, 5.44, 6.81], "O17": [2.08, 1.24, 6.97], "O18": [3.14, 10.77, 6.29], "O19": [2.69, 3.73, 0.5], "O20": [10.22, 3.77, 8.01], "O21": [8.09, 3.7, -0.16], "O22": [11.34, 9.87, 0.41], "O23": [8.19, 1.07, -0.55], "O24": [7.39, 6.51, 1.95], "O25": [7.14, 1.1, 5.07], "O26": [2.71, 5.65, 10.67], "O27": [1.07, 5.8, 0.58], "O28": [11.13, 7.71, 5.82], "O29": [10.66, 0.18, 4.89], "O30": [2.34, 1.82, 2.39], "O31": [4.39, 5.68, 4.0], "O32": [10.57, 6.44, 10.13], "O33": [2.72, 7.92, 7.86], "O34": [10.15, 0.17, 10.63], "O35": [3.76, 1.35, 0.21], "O36": [8.92, 3.07, 5.81], "O37": [5.31, 3.92, 5.64], "O38": [3.78, 5.61, 7.1], "O39": [8.96, 4.37, 2.26], "O40": [5.44, 11.28, 0.52], "O41": [9.53, -0.34, 1.28], "O42": [0.64, 4.11, 9.96], "O43": [2.88, 8.02, 0.55], "O44": [6.59, 4.36, 3.34], "O45": [10.07, 8.13, 8.19], "O46": [5.7, 10.63, 5.77], "O47": [10.46, 4.79, 0.2], "O48": [4.04, 7.93, 10.1], "O49": [5.84, 2.22, 9.77], "O50": [2.49, 10.02, 9.41], "O51": [0.55, 3.34, 7.46], "O52": [8.44, 6.0, 4.28], "O53": [2.68, 3.6, 5.96], "O54": [6.37, 9.0, 1.28], "O55": [4.45, 3.1, 7.88], "O56": [3.46, 1.0, 4.77], "O57": [0.42, 8.62, 10.13], "O58": [10.0, 2.28, 0.91], "O59": [5.52, 7.82, 3.32], "O60": [1.1, 1.72, 0.12], "O61": [11.25, 7.17, 1.14], "O62": [8.12, 10.59, 4.76], "O63": [6.15, 10.86, 3.13], "O64": [8.51, 7.96, 6.07], "O65": [1.36, 9.08, 2.39], "O66": [5.13, 0.51, 7.88], "O67": [4.7, 9.65, 8.07], "O68": [0.16, 11.23, 9.79], "O69": [-0.16, 0.5, 3.05], "O70": [0.94, 11.39, 4.85], "O71": [10.65, 9.41, 2.6], "O72": [1.41, 6.48, 6.14], "Si73": [6.69, 2.12, 11.11], "Si74": [2.58, 0.16, 5.86], "Si75": [11.22, 7.31, 8.96], "Si76": [-0.22, 8.99, 2.05], "Si77": [2.59, 9.38, 1.37], "Si78": [11.45, 6.03, 0.0], "Si79": [4.05, 4.07, 6.67], "Si80": [5.48, 10.26, 1.8], "Si81": [9.93, 8.48, 6.62], "Si82": [5.12, 0.99, 1.01], "Si83": [6.65, 11.24, 4.6], "Si84": [9.39, 3.79, 0.82], "Si85": [8.01, 1.81, 6.27], "Si86": [10.57, 10.74, 1.59], "Si87": [7.88, 6.53, 5.71], "Si88": [9.61, 0.86, 0.18], "Si89": [4.62, 10.83, 6.95], "Si90": [1.51, 4.69, 11.2], "Si91": [9.32, 11.23, 5.64], "Si92": [5.01, 7.03, 4.63], "Si93": [6.11, 7.49, 1.82], "Si94": [2.91, 6.91, 6.63], "Si95": [7.85, 5.31, 2.94], "Si96": [2.47, 2.16, 0.8], "Si97": [-0.25, 3.35, 8.85], "Si98": [0.13, 0.71, 4.62], "Si99": [1.46, 2.62, 6.36], "Si100": [9.59, 4.33, 6.61], "Si101": [5.17, 4.27, 4.07], "Si102": [5.61, 2.02, 8.21], "Si103": [-0.3, 0.79, 10.53], "Si104": [3.52, 8.88, 8.88], "Si105": [3.64, 1.73, 3.36], "Si106": [3.45, 6.96, 11.27], "Si107": [-0.07, 6.61, 6.78], "Sr108": [1.14, 10.05, 10.3]}}, "gap_in_hse06_ev": 7.48, "gap_in_r2scan_ev": 6.37, "levels": [{"charges": "0/−1", "above_valence_edge_in_hse06_ev": 3.39, "below_conduction_edge_in_hse06_ev": 4.09, "above_valence_edge_in_r2scan_ev": 2.42, "notes_on_hse06": ["Here the spin changes on the atoms beside the Sr, and hardly on the Sr itself."]}, {"charges": "−1/−2", "above_valence_edge_in_hse06_ev": 3.56, "below_conduction_edge_in_hse06_ev": 3.92, "above_valence_edge_in_r2scan_ev": 2.81, "notes_on_hse06": ["Here the spin changes on the atoms beside the Sr, and hardly on the Sr itself."]}], "vertical_levels": [{"from_charge": "−1", "to_charge": "0", "above_valence_edge_in_hse06_ev": 1.3, "below_conduction_edge_in_hse06_ev": 6.18}, {"from_charge": "−1", "to_charge": "−2", "above_valence_edge_in_hse06_ev": 5.67, "below_conduction_edge_in_hse06_ev": 1.81}, {"from_charge": "−2", "to_charge": "−1", "above_valence_edge_in_hse06_ev": 2.0, "below_conduction_edge_in_hse06_ev": 5.48}], "states_in_hse06": [{"charge": "0", "unpaired_electrons": 0, "carriers": "on or beside the defect", "lowest_of_the_charges_tried_at_fermi_levels": "below 3.39 eV", "formation_energy_in_r2scan_ev": 5.67, "bonds_of_the_added_Sr": "O at 2.24, O at 2.26, O at 2.57, O at 2.76, O at 2.76, O at 2.98 Å", "new_bonds_between_anions": ["O15–O22 at 1.44 Å"], "other_minima": [{"uncorrected_energy_over_this_in_hse06_ev": 0.07, "unpaired_electrons": 0}, {"uncorrected_energy_over_this_in_hse06_ev": 0.21, "unpaired_electrons": 0}], "unpaired_electrons_tried_in_either_method": [0, 2], "starts": {"HSE06": 3, "r²SCAN": 25}, "largest_force_ev_per_angstrom": 0.031, "relaxed_positions_of_atoms_that_moved_over_0.15_angstrom": {"O1": [7.09, 2.45, 7.09], "O3": [6.2, 6.67, 5.79], "O4": [4.93, 6.96, 0.98], "O5": [3.96, 9.59, 2.39], "O6": [5.62, 1.82, -0.04], "O7": [4.67, 1.04, 2.27], "O8": [9.13, 0.82, 6.66], "O9": [10.85, 5.45, 6.07], "O10": [11.59, 1.67, 8.69], "O12": [0.82, 1.9, 4.91], "O13": [9.54, 10.13, 6.9], "O14": [-0.02, 6.97, 8.86], "O15": [1.94, 10.76, 1.56], "O17": [2.27, 1.14, 6.88], "O18": [3.56, 10.84, 6.22], "O19": [2.73, 3.57, 0.1], "O20": [10.35, 3.84, 7.98], "O21": [7.78, 3.33, 0.36], "O22": [12.6, 10.56, 0.3], "O23": [7.98, 0.75, -0.13], "O25": [7.41, 1.27, 4.77], "O26": [2.68, 5.84, 10.79], "O27": [0.85, 5.38, 0.2], "O28": [11.09, 8.05, 6.33], "O29": [11.14, -0.27, 5.34], "O30": [2.27, 2.0, 2.27], "O32": [10.04, 5.81, 10.07], "O33": [3.02, 8.05, 8.04], "O34": [9.7, 1.09, 10.41], "O35": [3.24, 0.94, 0.07], "O36": [9.14, 3.26, 5.67], "O38": [3.71, 5.57, 7.23], "O39": [8.99, 4.4, 2.43], "O40": [5.1, 11.02, 0.52], "O41": [10.25, -0.56, 0.66], "O42": [1.03, 4.25, 9.44], "O43": [3.03, 8.6, 0.13], "O45": [9.75, 8.07, 8.6], "O46": [6.09, 10.85, 5.74], "O47": [10.32, 4.09, 0.21], "O48": [4.46, 7.84, 10.08], "O49": [6.57, 2.28, 9.56], "O50": [3.3, 10.23, 9.5], "O51": [0.45, 3.21, 7.12], "O52": [8.34, 6.07, 4.37], "O54": [6.43, 9.0, 1.44], "O55": [4.63, 3.09, 7.95], "O56": [3.56, 1.0, 4.58], "O57": [-0.46, 8.17, 11.24], "O58": [9.7, 1.93, 1.42], "O59": [5.63, 7.85, 3.52], "O60": [0.75, 1.82, 0.16], "O61": [11.12, 6.47, 1.04], "O62": [8.38, 10.76, 4.56], "O63": [6.14, 11.01, 3.08], "O64": [8.43, 7.91, 6.28], "O65": [1.4, 8.27, 2.05], "O66": [5.47, 0.53, 7.95], "O67": [5.21, 9.56, 7.89], "O68": [-0.76, 11.3, 9.83], "O69": [-0.19, 0.03, 3.31], "O70": [1.3, 11.13, 4.84], "O71": [10.9, 9.04, 1.46], "O72": [1.38, 6.76, 6.57], "Si73": [6.6, 1.85, 11.1], "Si74": [2.88, 0.11, 5.77], "Si75": [10.74, 7.09, 9.41], "Si76": [-0.07, 8.2, 1.34], "Si77": [2.62, 9.23, 1.57], "Si78": [11.18, 5.37, -0.15], "Si81": [9.7, 8.55, 7.03], "Si82": [4.73, 0.72, 0.69], "Si83": [6.88, 11.41, 4.45], "Si84": [9.19, 3.44, 1.15], "Si85": [8.19, 1.98, 6.03], "Si86": [11.17, 10.61, 1.22], "Si87": [7.81, 6.5, 5.84], "Si89": [5.02, 10.87, 6.95], "Si90": [1.6, 4.63, 10.91], "Si93": [6.08, 7.52, 1.98], "Si94": [2.97, 6.98, 6.85], "Si96": [2.23, 2.11, 0.64], "Si97": [-0.1, 3.42, 8.62], "Si98": [0.35, 0.34, 4.78], "Si99": [1.55, 2.47, 6.25], "Si100": [9.67, 4.46, 6.64], "Si102": [5.91, 2.07, 8.12], "Si103": [-0.69, 1.02, 10.45], "Si104": [4.04, 8.99, 8.93], "Si105": [3.6, 1.8, 3.18], "Si106": [3.55, 7.15, 11.23], "Si107": [-0.09, 6.94, 7.2], "Sr108": [1.12, 10.1, 10.07]}}, {"charge": "−1", "unpaired_electrons": 1, "carriers": "on or beside the defect", "lowest_of_the_charges_tried_at_fermi_levels": "above 3.39 eV and below 3.56 eV", "formation_energy_in_r2scan_ev": 8.08, "correction_included_in_hse06_ev": 0.31, "bonds_of_the_added_Sr": "O at 2.29, O at 2.34, O at 2.49, O at 2.60, O at 2.67, O at 2.81 Å", "atoms_with_most_spin": [{"atom": "O15", "spin": 0.76, "from_the_added_atom_angstrom": 2.5, "bonds": "Si at 1.65, Sr at 2.49 Å"}, {"atom": "O22", "spin": 0.17, "from_the_added_atom_angstrom": 2.8, "bonds": "Si at 1.64, Si at 1.85, Sr at 2.81 Å"}], "other_minima": [{"uncorrected_energy_over_this_in_hse06_ev": 0.16, "unpaired_electrons": 1}, {"uncorrected_energy_over_this_in_hse06_ev": 0.71, "unpaired_electrons": 1}, {"uncorrected_energy_over_this_in_hse06_ev": 0.83, "unpaired_electrons": 1}], "unpaired_electrons_tried_in_either_method": [1], "starts": {"HSE06": 4, "r²SCAN": 17}, "largest_force_ev_per_angstrom": 0.029, "relaxed_positions_of_atoms_that_moved_over_0.15_angstrom": {"O1": [6.92, 2.47, 7.14], "O2": [3.53, 7.66, 5.47], "O3": [5.94, 6.62, 5.72], "O4": [4.91, 6.94, 0.83], "O5": [4.02, 9.72, 2.09], "O6": [6.5, 2.05, 0.6], "O7": [4.86, 1.1, 2.41], "O8": [9.01, 0.85, 6.76], "O9": [10.64, 5.48, 5.96], "O10": [11.04, 2.21, 9.42], "O11": [3.86, 3.31, 3.25], "O12": [0.51, 1.8, 5.06], "O13": [9.18, 10.06, 7.07], "O14": [-0.21, 6.95, 8.78], "O15": [2.18, 10.88, 0.73], "O16": [8.13, 5.38, 6.87], "O17": [2.2, 1.04, 6.84], "O18": [3.5, 10.85, 6.0], "O19": [2.81, 3.6, -0.15], "O20": [10.19, 3.98, 7.91], "O21": [8.31, 3.73, -0.11], "O22": [11.83, 10.2, 0.38], "O23": [8.56, 1.16, -0.72], "O24": [7.14, 6.4, 1.99], "O25": [7.3, 1.26, 4.84], "O26": [2.79, 5.8, 10.53], "O27": [1.07, 5.49, 0.23], "O28": [10.79, 8.07, 6.34], "O29": [11.07, -0.45, 5.63], "O30": [2.39, 1.82, 1.85], "O31": [4.15, 5.71, 3.93], "O32": [10.13, 5.72, 10.22], "O33": [2.85, 8.05, 7.96], "O34": [10.62, 0.79, 11.44], "O35": [4.12, 1.33, -0.09], "O36": [8.97, 3.25, 5.68], "O37": [4.87, 3.86, 5.58], "O38": [3.46, 5.6, 7.11], "O39": [8.78, 4.42, 2.44], "O40": [5.59, 11.23, 0.56], "O41": [9.58, -0.57, 1.09], "O42": [0.91, 4.35, 9.35], "O43": [2.94, 8.44, 0.03], "O44": [6.35, 4.32, 3.44], "O45": [9.47, 7.87, 8.61], "O46": [6.05, 10.86, 5.82], "O47": [10.74, 4.26, 0.7], "O48": [4.41, 7.91, 9.97], "O49": [6.18, 2.38, 9.62], "O50": [2.97, 10.19, 9.47], "O51": [0.17, 2.71, 7.5], "O52": [8.11, 6.05, 4.38], "O53": [2.3, 3.53, 6.2], "O54": [6.47, 8.96, 1.42], "O56": [3.27, 1.0, 4.4], "O57": [-0.59, 8.28, 11.1], "O58": [9.48, 2.08, 1.54], "O60": [1.61, 1.3, -0.65], "O61": [11.42, 6.78, 1.04], "O62": [8.34, 10.79, 4.65], "O64": [8.13, 7.9, 6.29], "O65": [1.37, 8.75, 2.02], "O67": [4.98, 9.65, 7.88], "O68": [-1.06, 11.59, 9.37], "O69": [-0.59, -0.04, 3.49], "O70": [1.12, 11.07, 4.79], "O71": [10.45, 8.91, 1.71], "O72": [1.14, 6.86, 6.47], "Si73": [6.98, 2.16, 10.97], "Si74": [2.73, 0.07, 5.63], "Si75": [10.61, 7.04, 9.42], "Si76": [-0.14, 8.71, 1.29], "Si78": [11.44, 5.55, 0.04], "Si79": [3.74, 4.05, 6.73], "Si81": [9.39, 8.48, 7.1], "Si82": [5.35, 0.98, 0.88], "Si83": [6.84, 11.39, 4.51], "Si84": [9.34, 3.65, 1.15], "Si85": [8.04, 1.98, 6.1], "Si86": [10.61, 10.49, 1.43], "Si87": [7.54, 6.48, 5.83], "Si88": [9.67, 0.9, 0.43], "Si89": [4.86, 10.92, 6.9], "Si90": [1.64, 4.69, 10.77], "Si91": [9.26, 11.2, 5.94], "Si92": [4.76, 7.02, 4.66], "Si93": [5.97, 7.5, 1.91], "Si94": [2.74, 7.02, 6.76], "Si95": [7.6, 5.29, 3.06], "Si96": [2.7, 2.03, 0.26], "Si97": [-0.35, 3.49, 8.81], "Si98": [0.09, 0.22, 4.9], "Si99": [1.27, 2.31, 6.42], "Si100": [9.48, 4.51, 6.58], "Si101": [4.85, 4.27, 4.03], "Si102": [5.66, 2.13, 8.12], "Si103": [-0.53, 1.05, 10.54], "Si104": [3.81, 9.03, 8.88], "Si105": [3.52, 1.76, 3.01], "Si106": [3.52, 7.14, 11.09], "Si107": [-0.32, 6.98, 7.13], "Sr108": [0.74, 10.23, 10.01]}}, {"charge": "−2", "unpaired_electrons": 0, "lowest_of_the_charges_tried_at_fermi_levels": "above 3.56 eV", "formation_energy_in_r2scan_ev": 10.89, "correction_included_in_hse06_ev": 1.26, "bonds_of_the_added_Sr": "O at 2.28, O at 2.31, O at 2.42, O at 2.60, O at 2.67, O at 2.82 Å", "other_minima": [{"uncorrected_energy_over_this_in_hse06_ev": 0.15, "unpaired_electrons": 0}], "unpaired_electrons_tried_in_either_method": [0], "starts": {"HSE06": 3, "r²SCAN": 10}, "largest_force_ev_per_angstrom": 0.04, "relaxed_positions_of_atoms_that_moved_over_0.15_angstrom": {"O1": [7.07, 2.45, 7.26], "O3": [6.15, 6.63, 5.69], "O5": [4.18, 9.42, 2.34], "O6": [5.5, 1.66, 0.32], "O7": [4.45, 0.65, 2.4], "O8": [9.17, 0.91, 6.68], "O9": [10.82, 5.45, 5.84], "O10": [10.91, 2.34, 9.47], "O11": [4.46, 3.11, 3.16], "O12": [0.72, 1.97, 5.09], "O13": [9.54, 10.19, 6.91], "O14": [-0.04, 6.98, 8.62], "O15": [2.86, 10.84, 0.68], "O17": [2.23, 1.04, 6.98], "O18": [3.56, 10.84, 6.11], "O19": [2.5, 3.65, 0.17], "O20": [10.28, 4.08, 7.87], "O21": [7.67, 3.37, 0.4], "O22": [11.71, 10.22, 0.16], "O23": [7.88, 0.81, -0.13], "O24": [7.44, 6.33, 1.9], "O25": [7.32, 1.29, 4.89], "O27": [0.81, 5.56, 0.21], "O28": [10.97, 8.05, 6.12], "O29": [11.17, -0.31, 5.34], "O30": [2.28, 2.07, 2.34], "O31": [4.29, 5.56, 4.0], "O32": [10.08, 5.98, 9.96], "O33": [2.96, 8.07, 7.85], "O34": [9.73, 0.33, 10.55], "O35": [3.21, 1.17, -0.03], "O36": [9.0, 3.32, 5.67], "O37": [5.02, 3.77, 5.64], "O39": [8.97, 4.27, 2.52], "O40": [5.36, 10.96, 0.53], "O41": [9.65, -0.55, 1.27], "O42": [0.94, 4.34, 9.44], "O43": [3.18, 8.32, 0.13], "O44": [6.64, 4.42, 3.63], "O45": [9.77, 8.14, 8.46], "O46": [6.11, 10.83, 5.78], "O47": [10.17, 4.55, 0.28], "O48": [4.45, 7.73, 9.87], "O49": [6.25, 2.25, 9.73], "O50": [3.16, 10.13, 9.49], "O51": [0.21, 2.75, 7.55], "O52": [8.4, 6.19, 4.32], "O53": [2.44, 3.55, 6.37], "O54": [6.64, 8.91, 1.47], "O55": [4.56, 3.15, 8.0], "O56": [3.52, 1.23, 4.72], "O57": [-0.28, 8.32, 10.97], "O58": [9.79, 2.1, 1.15], "O59": [5.67, 7.57, 3.35], "O60": [0.68, 1.67, 0.35], "O61": [11.22, 6.99, 0.84], "O62": [8.41, 10.86, 4.6], "O64": [8.31, 8.05, 6.21], "O65": [1.47, 8.88, 1.88], "O66": [5.36, 0.56, 7.9], "O67": [5.12, 9.59, 7.87], "O68": [-0.35, 12.01, 9.25], "O69": [-0.22, 0.25, 3.26], "O70": [1.32, 11.24, 4.71], "O71": [10.8, 9.07, 1.96], "O72": [1.33, 6.8, 6.34], "Si73": [6.36, 1.84, 11.29], "Si74": [2.86, 0.16, 5.76], "Si75": [10.85, 7.21, 9.26], "Si76": [-0.05, 8.85, 1.21], "Si77": [2.9, 9.38, 1.33], "Si78": [11.17, 5.73, -0.15], "Si79": [3.92, 4.04, 6.8], "Si80": [5.61, 10.12, 1.87], "Si81": [9.65, 8.6, 6.92], "Si82": [4.46, 0.35, 0.78], "Si83": [6.89, 11.41, 4.49], "Si84": [9.15, 3.58, 1.06], "Si85": [8.12, 2.02, 6.12], "Si86": [10.77, 10.6, 1.44], "Si87": [7.76, 6.61, 5.75], "Si88": [9.41, 0.73, 0.32], "Si89": [4.97, 10.88, 6.92], "Si90": [1.5, 4.7, 10.92], "Si91": [9.43, 11.31, 5.77], "Si93": [6.23, 7.4, 1.83], "Si96": [2.17, 2.15, 0.71], "Si97": [-0.33, 3.53, 8.85], "Si98": [0.32, 0.42, 4.74], "Si99": [1.38, 2.35, 6.53], "Si100": [9.61, 4.58, 6.51], "Si102": [5.8, 2.09, 8.21], "Si103": [-0.73, 1.15, 10.55], "Si104": [3.93, 8.94, 8.85], "Si105": [3.63, 1.74, 3.19], "Si106": [3.66, 7.0, 11.1], "Si107": [-0.14, 6.97, 6.98], "Sr108": [1.0, 10.46, 10.23]}}], "notes_on_the_results": {"warnings": ["HSE06 often shares a hole between two O in silica, as at five of our six sites of Al there, where spin resonance finds it on one."]}}